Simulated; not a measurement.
{"formula": "LaIrIn", "space_group": "Pnma", "property": "optical response and colour of a metal", "method": {"name": "r²SCAN", "program": "dft", "known_error": "In our tests on 21 metals, its reflectance near 633 nm missed the measured one by 4 percentage points in the median, but by 19 to 28 in copper, TiN and AuAl₂, and in an earlier test by 38 in VN."}, "notes": ["The spectrum is that of independent particles, without local fields or spin–orbit coupling. The free electrons' damping isn't calculated, but taken as 0.1 eV. The transitions between bands are smeared by 0.1 eV, and their lifetimes, which would smooth peaks and dips, are left out.", "A reflectance is a flat surface's at normal incidence, and the colour is that of its mirror reflection in daylight. They and ε are means over polarisations. The film is free-standing and has that mean ε, and the sunlight is AM1.5G. The sphere is far smaller than the wavelength, and a value for a range is a mean over photon energy.", "r²SCAN misplaces the f levels of La, so the transitions from or to them are unreliable.", "The lowest plasmon is taken as the first energy at which ε₁ rises through zero with an ε₂ under 2, or under 5 if that zero is sharp. The strongest peak of energy loss can lie far higher. Over 8 eV ε₁ often grazes zero, so the plasmon can be many eV wide, and another zero could have counted. Its energy hasn't been tested against measurement."], "values": {"unscreened_plasma_energy_of_free_electrons_eV": 3.47, "least_unscreened_plasma_energy_over_polarisations_eV": 2.21, "polarisation_of_plasmon_and_onset": "along b", "lowest_plasmon_eV": 12.96, "interband_onset_eV": null, "reflectance_percent": {"450 nm": 50, "550 nm": 53, "633 nm": 50, "650 nm": 50}, "permittivity_at_633_nm": {"ε1": 4.0, "ε2": 19}, "interband_ε2": {"0.5 eV": 47, "0.75 eV": 38, "1 eV": 32, "1.25 eV": 30, "1.5 eV": 26, "2 eV": 19, "3 eV": 16, "5 eV": 8.5}, "colour_CIELAB": {"L*": 77, "a*": -2, "b*": 1, "C*": 3}, "sunlight_absorbed_by_an_opaque_piece_percent": 44, "daylight_through_a_10_nm_film_percent": 23, "width_of_hyperbolic_range_eV": 0.0, "absorption_of_a_small_sphere_in_water_um2_per_um3": {"400 to 700 nm": 14, "700 to 1350 nm": 5.3}, "mean_interband_ε2_from_800_to_2500_nm": 33}, "structure": {"cell": {"a": 7.317, "b": 4.422, "c": 8.59}, "sites": [["La", "4c", 0.039, 0.25, 0.1779], ["Ir", "4c", 0.2549, 0.25, 0.8746], ["In", "4c", 0.1378, 0.25, 0.5614]], "relaxed_in": "r²SCAN", "starting_structure": "a calculated one from the Alexandria database"}, "ground_state": {"method": "r²SCAN", "program": "dft", "energy_above_hull_meV_per_atom": 0, "magnetic_order": "none"}, "notes_on_the_results": {"notes": ["The free electrons' plasma energy is 3.47 eV (3.6 along a, 4.3 along b and 2.2 along c). The plasmon is given for light polarised along b, where the crystal conducts best. That polarisation's ε₁ first rises through zero at 1.85 eV, but with an ε₂ of 17 that is too damped to count as a plasmon. The lowest zero that is sharp, or has little loss, is the plasmon at 12.96 eV.", "For light polarised along b, the ε₂ of the transitions between bands is already over 1 at 0.3 eV, the lowest energy that is looked at, so no onset is given. A clear window, in which it stays under 1 just above the plasmon, is looked for only where the plasmon lies under 5 eV.", "At 633 nm, depending on the polarisation, it reflects 53% along a, 50% along b and 47% along c, a contrast of 7 points by the unrounded values.", "The absorption of a small sphere of it in water has no strong, clear peak between 0.5 and 5 eV, but rises to 63 μm² per μm³ by 5 eV. The sphere's plasmon needs ε₁ near −3.5 and a small ε₂.", "From 0.38 eV to 1.87 eV, ε₁ is negative for one polarisation and positive for another, and that is the widest of several such stretches. But to count as hyperbolic it has to be larger in size than ε₂ in both, and no such range is 0.05 eV wide. Within that stretch it comes nearest at 0.60 eV, where ε is −24 + 40i along a, −43 + 53i along b and 27 + 43i along c."]}, "run_times": {"this_property": ["r²SCAN single point with independent-particle optics (12 atoms, 224 k-points, 112-point k-mesh for the optics, 230 bands, k·p interpolation between the k-points): 2.4 min on 4 vCPUs (AMD EPYC)."]}}